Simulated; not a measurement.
{"formula": "SrSnGeO5", "space_group": "C2/c", "property": "Seebeck coefficient against doping and temperature", "of": {"carriers": "electrons"}, "method": {"name": "Boltzmann equation at a constant relaxation time, on HSE06's bands with spin–orbit coupling, as our own script fitted them to its levels and r²SCAN's", "program": "The DFT code and BoltzTraP2 26.3.1", "known_error": "In our only tests with gaps over 1 eV in r²SCAN, on three oxides and TiCoSb, whose gaps reach 2.2 eV, it fell short of all 14 measured coefficients, typically by a third."}, "notes": ["BoltzTraP2 interpolated the bands from 232 k-points that symmetry leaves distinct, and misses further points near the edges by about 1 meV.", "Each mass is that of one parabolic band with as many electrons and the same conductivity or Seebeck coefficient.", "The values without an axis are for grains of all orientations side by side. In so low a symmetry the axes are the conductivity's principal ones, which are found anew at each doping and temperature.", "While one sign of carrier conducts, the coefficient depends on how the relaxation time changes with energy, and not on its length. The second set of values has scattering in proportion to the density of states, which in doped crystals missed measurements by more, nearly always falling short, and sometimes had the wrong sign.", "The highest power factor is sought among the dopings of 10¹⁷ to 10²¹ per cm³ that give the coefficient the carriers' own sign, and leave the Fermi level within 0.5 eV of the gap.", "Doping only moves the Fermi level in the static crystal's bands, which is crude at 10²¹ per cm³. Phonon drag and polarons are left out, and whether the crystal can be so doped or so heated isn't calculated.", "The remaining notes are on the crystal's structure and ground state.", "The gap in r²SCAN is typically 20 to 30% too narrow, by our tests."], "caution": "Some of these results are doubtful; see the notes after them.", "values": {"net_doping_per_cm3": [1e+18, 1e+19, 1e+20, 1e+21], "seebeck_coefficient_microvolt_per_K": {"300 K": [-358, -172, -49, null], "600 K": [-448, -254, -94, null], "900 K": [-501, -306, -130, null]}, "seebeck_coefficient_with_scattering_by_density_of_states_microvolt_per_K": {"300 K": [-309, -132, -29, null], "600 K": [-399, -208, -61, null], "900 K": [-451, -256, -90, null]}, "seebeck_coefficient_by_axis_microvolt_per_K": {"best conducting": {"300 K": [-358, -172, -49, null], "600 K": [-448, -254, -94, null], "900 K": [-502, -306, -131, null]}, "second": {"300 K": [-358, -172, -49, null], "600 K": [-448, -254, -94, null], "900 K": [-501, -306, -130, null]}, "third": {"300 K": [-358, -172, -49, null], "600 K": [-447, -254, -93, null], "900 K": [-501, -305, -130, null]}}, "conductivity_over_relaxation_time_1e18_per_ohm_m_s": {"300 K": [0.08, 0.79, 7.4, null], "600 K": [0.077, 0.77, 7.3, null], "900 K": [0.075, 0.75, 7.2, null]}, "conductivity_over_relaxation_time_by_axis_1e18_per_ohm_m_s": {"best conducting": {"300 K": [0.083, 0.82, 7.7, null], "600 K": [0.08, 0.8, 7.6, null], "900 K": [0.078, 0.78, 7.5, null]}, "second": {"300 K": [0.082, 0.81, 7.6, null], "600 K": [0.079, 0.79, 7.5, null], "900 K": [0.077, 0.77, 7.3, null]}, "third": {"300 K": [0.075, 0.74, 6.9, null], "600 K": [0.073, 0.72, 6.8, null], "900 K": [0.071, 0.7, 6.7, null]}}, "fermi_level_above_the_conduction_band_bottom_eV": {"300 K": [-0.04, 0.03, 0.21, null], "600 K": [-0.14, -0.01, 0.2, null], "900 K": [-0.26, -0.07, 0.19, null]}, "conductivity_mass_in_electron_masses": {"300 K": [0.35, 0.36, 0.38, null], "600 K": [0.36, 0.37, 0.39, null], "900 K": [0.37, 0.38, 0.39, null]}, "seebeck_mass_in_electron_masses": {"300 K": [0.35, 0.35, 0.36, null], "600 K": [0.35, 0.35, 0.36, null], "900 K": [0.35, 0.35, 0.36, null]}, "highest_power_factor_over_relaxation_time_1e10_W_per_m_K2_s": {"300 K": 2.4, "600 K": 6.8, "900 K": 12}, "doping_at_that_power_factor_per_cm3": {"300 K": 2e+19, "600 K": 5e+19, "900 K": 9e+19}, "seebeck_coefficient_at_that_power_factor_microvolt_per_K": {"300 K": -130, "600 K": -132, "900 K": -135}, "gap_of_these_bands_eV": 4.35}, "structure": {"cell": {"a": 6.917, "b": 9.322, "c": 7.32, "beta": 113.36}, "sites": [["Sr", "4e", 0, 0.3351, 0.25], ["Sn", "4a", 0, 0, 0], ["Ge", "4e", 0, 0.6856, 0.25], ["O", "4e", 0, 0.0766, 0.25], ["O", "8f", 0.1045, 0.2074, 0.6125], ["O", "8f", 0.1844, 0.4318, 0.9203]], "relaxed_in": "r²SCAN", "starting_structure": "a calculated one from the Alexandria database"}, "ground_state": {"method": "r²SCAN", "program": "dft", "energy_above_hull_meV_per_atom": 0, "magnetic_order": "none"}, "notes_on_the_results": {"notes": ["The bands are r²SCAN's, corrected by a fit to HSE06's own levels at 40 k-points. Near the edges the fit misses a point that is left out of it by about 4 meV, on average.", "The bands have a gap of 4.35 eV, against a gap of 3.28 eV in r²SCAN with spin–orbit coupling.", "Within 0.3 eV of their bottom, the conduction bands have minima at Γ (one valley).", "A null Seebeck coefficient at one doping is where the Fermi level would lie over 0.5 eV beyond the gap, which wasn't calculated."]}, "run_times": {"this_property": ["r²SCAN+SOC single point with band energies, 6 runs (16 atoms, 45 k-points): from 10 s (bands at 4 k-points) to 35 s (bands at 88 k-points) on 16 vCPUs (AMD EPYC), summing to 2.2 min.", "Gaussian-process model of a hybrid's correction to the bands, 3 runs: 2 s each on 4 vCPUs (AMD EPYC), summing to 6 s.", "HSE06+SOC single point with band energies, 3 runs (16 atoms, 3×3×3 k-mesh, light settings): from 92 s (bands at 9 k-points) to 1.7 min (bands at 12 k-points) on 16 vCPUs (AMD EPYC), summing to 4.8 min.", "BoltzTraP2, band interpolation and Boltzmann transport (16 atoms, 12 bands, 232 irreducible k-points): 7 s on 4 vCPUs (AMD EPYC).", "BoltzTraP2, band interpolation and search for valleys (16 atoms, 12 bands, 232 irreducible k-points): 4 s on 4 vCPUs (AMD EPYC).", "Together these used 1.9 vCPU-hours."]}}